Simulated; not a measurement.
{"formula": "Ni5Cu", "space_group": "P-6m2", "property": "magnetic ground state among collinear orders", "method": {"name": "r²SCAN", "program": "dft", "known_error": "On metals of V to Ni other than oxides and halides in our tests, it told rightly whether a magnet has a net moment or is an antiferromagnet in 82 of 96, made strong magnets' net moments 14% too large on average, and gave moments to 13 of 22 that have no magnetic order. Its competing phases and elements may have used any of our builds. Put on one zero, their energies agreed within 0.13 meV per atom in nine of ten, but about one magnetic run in fifty ended in another state."}, "notes": ["The moments are spins alone, and a site's is that within a sphere whose radius is about 0.4 of its atom's shortest bond.", "A label such as Ni1 counts that element's sites, in the structure's order.", "Plain r²SCAN's moments in the antiferromagnetic metals that we tested were about right where the measured ones are large, but 1 to 2 μB too high where those are about 2 μB or less. Plain r²SCAN also gives moments, small or large, to many metals that have no magnetic order."], "caution": "Some of these results are doubtful; see the notes after them.", "structure": {"cell": {"a": 2.464, "c": 12.216}, "sites": [["Ni", "1a", 0, 0, 0], ["Ni", "2g", 0, 0, 0.3291], ["Ni", "2h", "1/3", "2/3", 0.1658], ["Cu", "1d", "1/3", "2/3", 0.5]], "relaxed_in": "r²SCAN", "starting_structure": "a calculated one from the Alexandria database"}, "values": {"magnetic_order": "antiferromagnetic", "kind_of_order_is_decided_in_this_method": false, "net_moment_μB_per_formula_unit": 0.0, "site_moments_μB": {"Ni1": [0.8, -0.8], "Ni2": [0.77, -0.77], "Ni3": [0.81, -0.81]}, "list_of_orders": [{"order": "the ground state's order (spins opposed in none of the Ni2–Ni3 pairs at 2.45 Å, none of the Ni1–Ni1 pairs at 2.46 Å, none of the Ni1–Ni3 pairs at 2.48 Å and all of the Ni2–Ni2 pairs at 4.19 Å)", "energy_meV_per_magnetic_atom": -1.8}, {"order": "parallel spins", "energy_meV_per_magnetic_atom": 0}, {"order": "spins opposed in none of the Ni2–Ni3 pairs at 2.45 Å, none of the Ni1–Ni1 pairs at 2.46 Å, half of the Ni1–Ni3 pairs at 2.48 Å and all of the Ni2–Ni2 pairs at 4.19 Å", "energy_meV_per_magnetic_atom": 16.4}, {"order": "spins opposed in all of the Ni2–Ni3 pairs at 2.45 Å, none of the Ni1–Ni1 pairs at 2.46 Å, all of the Ni1–Ni3 pairs at 2.48 Å and none of the Ni2–Ni2 pairs at 4.19 Å (0.5 μB on Ni)", "energy_meV_per_magnetic_atom": 66}]}, "ground_state": {"method": "r²SCAN", "program": "dft", "energy_above_hull_meV_per_atom": 49}, "notes_on_the_results": {"notes": ["By their coarse meshes of k-points, the list's energies can be several meV off.", "Another structure of this formula, one from Alexandria in space group P4/mmm, lies 25 meV per atom below the crystal.", "The magnetic order is undecided, since the lowest states are too close to rank with confidence. One of them has a net moment of 3.5 μB per formula unit, and the values are for another. Spins are parallel out to 4.05 Å, and opposed in all of the Ni2–Ni2 pairs at 4.17 Å and in none of the Ni2–Ni3 pairs at 4.26 Å.", "This is the lowest state found from 23 collinear starts. The list's distances and energies, per Ni, are from rougher runs with fewer k-points, on the structure relaxed from parallel spins. With the two compared states relaxed and with the full k-points, this state lies 1.3 meV per Ni below parallel spins. The list leaves out further states, from +49 up."]}}